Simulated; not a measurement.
{"formula": "CrTe2", "space_group": "P-3m1", "property": "relaxed structure and ground state", "method": {"name": "HSEsol", "program": "dft", "in_general": "The crystal is relaxed with density functional theory in a plane-wave PAW code, using HSEsol, a hybrid of PBEsol with a quarter of exact exchange at short range, with spin. DFT starts from a learned potential's guess (PET-MAD or PET-OMat) where that lies near the starting structure, and from the starting structure too where the guess goes far. A few collinear magnetic orders are tried wherever a moment survives, and the relaxation keeps the starting symmetry unless such an order lowers it. All this is at 0 K, for perfectly ordered crystals, without zero-point energy, spin–orbit coupling, a Hubbard U or long-range dispersion forces. Here r²SCAN relaxes each crystal first and searches its magnetic orders. HSEsol then relaxes it again on a coarser k-mesh, and its energy is corrected to the usual mesh by the change that r²SCAN shows between the two. In HSE06, where we tested it, that leaves an error of about 2 meV per atom in an insulator, and up to 20 in a metal. Where both functionals give a crystal no moments and a gap of over 0.15 eV, and r²SCAN shows that the coarser mesh displaces its structure, that is corrected in the same way.", "caveats": ["HSEsol keeps HSE06's screening length, which HSE06's authors chose partly by its agreement with 13 solids' measured band gaps."]}, "notes": ["HSEsol began from r²SCAN's result, and ran on a coarser k-mesh. Its energy is corrected to the usual mesh by the change that r²SCAN shows between the two, which in a metal leaves it uncertain by 5 to 20 meV per atom."], "caution": "Some of these results are doubtful; see the notes after them.", "values": {"volume_Å3_per_atom": 25.12, "density_g_per_cm3": 6.77, "formation_energy_eV_per_atom": -0.369, "band_gap_eV": 0.0, "magnetic_order": "antiferromagnetic", "net_spin_moment_μB_per_formula_unit": 0.0, "largest_atomic_spin_moment_μB": 3.2}, "structure": {"cell": {"a": 3.839, "c": 5.905}, "sites": [["Cr", "1a", 0, 0, 0], ["Te", "2d", "1/3", "2/3", 0.257]], "relaxed_in": "HSEsol", "starting_structure": "a calculated one from the Materials Project", "before_relaxation": {"space_group": "P-3m1", "cell": {"a": 3.863, "c": 6.2}, "sites": [["Cr", "1a", 0, 0, 0], ["Te", "2d", "1/3", "2/3", 0.2479]]}}, "notes_on_the_results": {"notes": ["Relaxed CrTe₂: space group P-3m1, 3 atoms in the primitive cell, 25.12 Å³ per atom, 6.77 g/cm³", "Neighbours: Cr has 6 Te at 2.69 Å [CrTe₆ octahedron]. Te has 3 Cr at 2.69 Å. The shortest Cr–Cr distance is 3.84 Å.", "The strongest bonds, judged by their lengths, form layers, and the shortest contact between those is Te–Te at 3.63 Å.", "Formation energy: −0.369 eV per atom, from antiferromagnetic bcc Cr (space group Im-3m) and trigonal Te (space group P3_121).", "Magnetism: undecided, since HSEsol can't rank its best parallel and opposed orders. The results here are for the one that is antiferromagnetic, with no net moment. Spins are parallel out to 3.84 Å, and opposed in all of the Cr–Cr pairs at 5.91 Å and in none at 6.65 Å. The spins form alternating (001) layers, 5.9 Å apart. The moments within atomic spheres, whose radii are about 0.4 of each atom's shortest bond and so grow with it, are Cr ±3.20, Te ±0.20 μB. r²SCAN searched the magnetic orders from eight collinear starts, and its best with opposed spins was then relaxed in HSEsol, as were parallel spins. In HSEsol it lies 16.3 meV per Cr below them, give or take 60 on these k-meshes, which is too little to rank them. The order that can't be ranked against this one has a net moment. In r²SCAN itself, the best order with opposed spins lies 1.9 meV per Cr above parallel spins.", "r²SCAN had relaxed the crystal to 26.86 Å³ per atom.", "Band gap (HSEsol): none, so it is a metal. The run keeps the crystal's symmetry, so it would miss a gap that needs orbitals or charges to order."]}, "run_times": {"this_calculation": ["r²SCAN single point, 11 runs: from 4 s (3 atoms, 144 k-points, spin-polarised) to 42 s (3 atoms, 3,300 k-points, spin-polarised) on 4 vCPUs, summing to 2.3 min.", "r²SCAN single point, 3 runs (12 atoms, 144 k-points, spin-polarised, light settings): 7 to 10 s each on 16 vCPUs, summing to 25 s.", "r²SCAN relaxation (3 atoms, 576 k-points, spin-polarised, 7 steps): 18 s on 4 vCPUs (AMD EPYC).", "r²SCAN relaxation, 4 runs (spin-polarised): from 6 s (6 atoms, 300 k-points, 7 steps) to 29 s (6 atoms, 1,734 k-points, 6 steps) on 16 vCPUs (AMD EPYC), summing to 73 s.", "r²SCAN+U single point, 19 runs (spin-polarised): from 3 s (3 atoms, 144 k-points) to 18 s (3 atoms, 3,179 k-points) on 4 vCPUs (AMD EPYC), summing to 2.0 min.", "r²SCAN+U single point, 2 runs (12 atoms, 144 k-points, spin-polarised, light settings): 7 to 14 s each on 16 vCPUs (AMD EPYC).", "r²SCAN+U search for the lowest filling of the orbitals, 2 runs (36 k-points, spin-polarised, light settings): 3 s (6 atoms) and 10 s (3 atoms) on 4 vCPUs (AMD EPYC).", "HSEsol single point, 4 runs (spin-polarised): from 85 s to 2.8 min (both of those: 3 atoms, 384 k-points) on 16 vCPUs (AMD EPYC), summing to 8.3 min.", "PBEsol+U single point, 12 runs (36 k-points, spin-polarised): from 3 s (3 atoms) to 9 s (6 atoms) on 4 vCPUs, summing to 54 s.", "PBEsol+U search for the lowest filling of the orbitals, 2 runs (36 k-points, spin-polarised, light settings): 4 s (6 atoms) and 9 s (3 atoms) on 4 vCPUs.", "HSEsol relaxation, 2 runs (spin-polarised, 8 steps): 10 min (6 atoms, 192 k-points) and 15 min (3 atoms, 384 k-points) on 16 vCPUs.", "Together these used 10 vCPU-hours."]}}